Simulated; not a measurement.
{"step": "NH3* + O* → NH2* + OH*", "face": "RhAl(110)", "about": "Part of a network of reactions for the thermal atomic layer deposition of RhAl on itself. The slab was cut from the crystal at rev-vdW-DF2's lattice (a = 2.990 Å), and is 6.4 Å thick, with its lowest 50% of atoms held and Al and Rh outermost. In rev-vdW-DF2 it had the lowest surface energy of 8 endings of 5 low-index faces that aren't polar, each in its smallest cell, at chemical potentials midway between those of the film's equilibria with its two neighbouring solids. In rev-vdW-DF2's tests of this slab with Cl, CO and an adatom, a finer k-mesh than the energies' moved an energy of adsorption by up to 0.04 eV (2.3%), a wider cell (where the site was the same) by 0.009 eV (0.5%), and more held layers by 0.06 eV (3.7%), where the percentages are of those energies' mean size.", "method": "Plane-wave PAW DFT in our DFT code. rev-vdW-DF2 made the structures and vibrations, from starts that learned potentials proposed, and r²SCAN+rVV10, optB88-vdW and RPBE are single points on those structures. optB88-vdW is close kin to rev-vdW-DF2, so their agreement shows little, and RPBE has no dispersion, so it binds large fragments too weakly. A star marks what is adsorbed. Each fragment is alone in its cell on a clean face, where a film that grows is crowded and rough. Energies are electronic, with no zero-point energy unless they say so. The slab is Al32Rh32, with its lowest 32 atoms held, in a cell of 1.01 nm² by 22.5 Å, with a dipole correction. Its k-mesh is 2×2 shifted for structures and 3×3 for energies, which are extrapolated from a Gaussian smearing of 0.2 eV. Each energy had a search for lower electronic states. rev-vdW-DF2's also tested for a magnet, and the other methods have spin only where it found one. Wavenumbers are with the slab held still, so by the reduced mass the stretch of a bond to one of its atoms is too low, by up to about half where that atom is much the lighter. Reactants and products are each at their lowest found, and apart, from runs that aren't among those timed here. Atoms count as bonded within 1.22 times the sum of their covalent radii plus 0.1 Å, and hollows of different stacking aren't told apart.", "search": "The learned potential PET-MAD began 18 scans and 40 guesses with the bonds half made, and refined the lowest, which it also tried at 24 other places. Another learned potential climbed from 32 copies of the lowest tops. DFT tried 2 of the lowest paths, and a lower one may exist. Moves between sites and conformers are taken to be faster than the step. One calculator jumped between all these structures, which is the likely cause of any warning on its trajectory's energy.", "known_errors": ["Against 15 barriers of small molecules on Ru, Rh, Ir and NiAl, derived from measurements (three are those of functionals that match molecular beams, one of them RPBE), the mean absolute error was 0.41 eV (46% of the mean size) in rev-vdW-DF2, 0.50 (55%) in r²SCAN+rVV10, 0.35 (39%) in optB88-vdW and 0.16 (18%) in RPBE. On average rev-vdW-DF2 put the 7 from the gas 0.56 eV (77%) too low, the 5 splittings on the surface 0.29 eV (31%) too low and the 3 recombinations 0.28 eV (22%) too high. In rev-vdW-DF2, 29 differences between them of over 0.2 eV (0.87 on average) were 58% off, and 86% had the right sign. So rev-vdW-DF2 missed our pass mark (0.2 eV and 25%, with differences under 50% off and 85% right in sign). RPBE met it. Trends between faces are barely tested. No measured case had a halogen, a precursor or a large ligand, or was on Mo or a silicide.", "A random 162 steps were searched again on PET-MAD alone, about three times as hard and from another seed. In rev-vdW-DF2 its top was over 0.1 eV lower (about 14% of a typical barrier) in 24, and that much higher in 11. Only 10 of the lower ones were converged saddles that lead to the products, and those were at most 0.5 eV lower.", "As a test of the program alone, VASP made r²SCAN+rVV10 single points on the same structures for 1099 steps of smaller fragments without spin. Its barriers differed from our DFT code's by a mean 0.004 eV (0.6% of their mean size), and by at most 0.03."], "outcome": "The top is a saddle that was converged on DFT's forces, with a negative curvature along its mode. DFT relaxations from its two sides gave the structures before and after it. Those could stop at 0.05 eV/Å, so either may be a shelf and no true minimum.", "top_above_the_reactants_eV": {"rev-vdW-DF2": 0.83, "r²SCAN+rVV10": 0.89, "optB88-vdW": 0.83, "RPBE": 0.87, "range": "0.06 eV, 7% of their mean size (0.06 eV without RPBE)"}, "reaction_energy_eV": {"rev-vdW-DF2": 0.25, "r²SCAN+rVV10": 0.27, "optB88-vdW": 0.27, "RPBE": 0.38, "range": "0.13 eV, 44% of their mean size (0.02 eV without RPBE)", "signs": "agree"}, "rates": {"about": "By transition-state theory, at kT/h over the highest in free energy of the top and the two sides, with no tunnelling, diffusion or count of equivalent paths. Where two fragments meet, a constant is per site, and is to be multiplied by both coverages. The adsorbate's atoms vibrate harmonically on a rigid slab, with imaginary modes and those under 50 cm⁻¹ raised to that, which understates the entropy of what is loosely bound.", "°C": [200, 300, 400], "forward": {"rev-vdW-DF2_zero_point_change_to_the_top_eV": -0.14, "rev-vdW-DF2_prefactor_over_the_top_at_300_°C_per_s": "8.2e+11", "log10_rate_constant_per_s": {"rev-vdW-DF2": [4.6, 5.8, 6.8], "r²SCAN+rVV10": [4.0, 5.4, 6.3], "optB88-vdW": [4.6, 5.9, 6.8], "RPBE": [4.2, 5.5, 6.5], "range": [0.6, 0.5, 0.5], "range_without_RPBE": [0.6, 0.5, 0.5]}}, "backward": {"rev-vdW-DF2_zero_point_change_to_the_top_eV": -0.1, "rev-vdW-DF2_prefactor_over_the_top_at_300_°C_per_s": "5.6e+12", "log10_rate_constant_per_s": {"rev-vdW-DF2": [7.6, 8.5, 9.1], "r²SCAN+rVV10": [7.1, 8.1, 8.8], "optB88-vdW": [7.8, 8.7, 9.3], "RPBE": [8.6, 9.3, 9.8], "range": [1.5, 1.2, 1.0], "range_without_RPBE": [0.7, 0.6, 0.5]}}}, "in_rev-vdW-DF2": {"apart": {"NH3*": "N to 1 Rh", "O*": "O to 2 Al and 1 Rh", "NH2*": "N to 1 Al and 1 Rh", "OH*": "O to 2 Al and 1 Rh"}, "along_the_path": {"before": {"eV_against_the_top_on_the_structures_mesh": -0.4, "parting_N1–H2_Å": 1.04, "forming_H2–O5_Å": 2.01, "bonded": "N to 1 Al; O to 1 Al and 2 Rh"}, "top": {"eV_against_the_top_on_the_structures_mesh": 0.0, "parting_N1–H2_Å": 1.4, "forming_H2–O5_Å": 1.14, "bonded": "N to 1 Al; O to 1 Al and 1 Rh"}, "after": {"eV_against_the_top_on_the_structures_mesh": -0.34, "parting_N1–H2_Å": 2.85, "forming_H2–O5_Å": 0.97, "bonded": "N to 1 Al and 1 Rh; O to 1 Al and 1 Rh"}}, "at_the_top": {"bonds_to_the_slab_Å": {"N1–Al(s)": [1.93], "O5–Al(s)": [1.78], "O5–Rh(s)": [2.2]}, "own_bonds_Å": {"N1–H3": 1.02, "N1–H4": 1.02, "H2–O5": 1.14}, "bader_charge_e": -1.44, "bader_charges_e": {"N1": -1.37, "H2": 0.56, "H3": 0.35, "H4": 0.35, "O5": -1.33}, "work_function_eV": {"clean": 5.05, "with_it": 4.74}, "d_band_centre_of_the_bonded_atoms_when_clean_eV": -1.61, "largest_move_of_a_slab_atom_Å": 0.21, "wavenumbers_cm-1": "508i 108 137 301 415 467 547 658 686 770 1352 1385 1513 3363 3450", "structure_Å": "N1 0.00 0.00 2.10; H2 0.34 1.34 1.90; H3 -0.89 -0.10 2.60; H4 0.72 -0.51 2.62; O5 0.59 2.32 1.36; Al(s) -0.06 -0.33 0.20; Al(s) 1.80 2.10 0.07; Rh(s) -0.98 2.31 -0.18"}}, "run_times": ["a search for a fragment's poses with the learned potential PET-MAD (68 atoms): 73 s on 16 vCPUs (AMD EPYC).", "a search for a step's saddles with the learned potential PET-MAD (69 atoms): 333 s on 16 vCPUs (AMD EPYC).", "rev-vdW-DF2 search for a saddle and its ends in our DFT code, with the learned potential PET-MAD choosing the steps (69 atoms): 346 s on 16 vCPUs (AMD EPYC).", "rev-vdW-DF2 relaxation of a slab in our DFT code (64 atoms): 21 s on 16 vCPUs (AMD EPYC).", "rev-vdW-DF2 single point on a slab in our DFT code, with a search for lower electronic states, 3 runs (64 to 69 atoms): 12 to 139 s each on 16 vCPUs (AMD EPYC).", "r²SCAN+rVV10 single point on a slab in our DFT code, with a search for lower electronic states, 2 runs (64 to 69 atoms): 55 to 115 s each on 16 vCPUs (AMD EPYC).", "optB88-vdW single point on a slab in our DFT code, with a search for lower electronic states, 2 runs (64 to 69 atoms): 19 to 26 s each on 16 vCPUs (AMD EPYC).", "RPBE single point on a slab in our DFT code, with a search for lower electronic states, 2 runs (64 to 69 atoms): 16 to 70 s each on 16 vCPUs (AMD EPYC, Intel Xeon).", "searches for saddles and their ends with a learned potential, and not DFT (69 atoms): 6 s on one shared H100.", "rev-vdW-DF2 force constants of an adsorbate by finite differences in our DFT code (69 atoms): 416 s on 16 vCPUs (Intel Xeon)."]}